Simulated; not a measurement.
{"formula": "Ti2FeCoPt2Al2", "space_group": "P-4m2", "property": "Bader charges", "method": {"name": "r²SCAN, with Bader's analysis of the density", "program": "our DFT code", "known_error": "In our tests on over 100 crystals, our DFT code's and VASP's mean charges of an element differed by 0.01 e in the median, and by about 0.3 e at most, in perchlorates, where our DFT code's match a calculation with all the electrons."}, "notes": ["A Bader charge is not an oxidation state: in a salt it's usually smaller, and in an alloy it also counts how the atoms share the space.", "Our own script averages the atoms' charges, and gives any maximum of the density on a bond between two like atoms of a non-metal or metalloid to those atoms.", "Electrons between the atoms, as in an electride, count as an atom's unless the density has a maximum there.", "The values leave out spin–orbit coupling.", "The remaining notes are on the crystal's structure and ground state.", "r²SCAN can give a metal moments that are too large, or that the real one lacks, and can choose the wrong order."], "values": {"mean_charges_e": {"Ti": 1.48, "Fe": -0.56, "Co": -0.6, "Pt": -2.72, "Al": 1.82}, "mean_basin_volumes_Å3": {"Ti": 9.2, "Fe": 14.7, "Co": 14.8, "Pt": 25.6, "Al": 6.3}}, "structure": {"cell": {"a": 4.286, "c": 6.075}, "sites": [["Ti", "2g", 0, 0.5, 0.2469], ["Fe", "1a", 0, 0, 0], ["Co", "1c", 0.5, 0.5, 0.5], ["Pt", "1b", 0.5, 0.5, 0], ["Pt", "1d", 0, 0, 0.5], ["Al", "2g", 0, 0.5, 0.7499]], "relaxed_in": "r²SCAN", "starting_structure": "a calculated one from the Open Quantum Materials Database"}, "ground_state": {"method": "r²SCAN", "program": "our DFT code", "energy_above_hull_meV_per_atom": 0, "magnetic_order": "ferrimagnetic"}, "run_times": {"this_property": ["Our DFT code, r²SCAN single point with Bader charges (8 atoms, 768 k-points, spin-polarised): 2.5 min on 4 vCPUs (AMD EPYC)."]}}